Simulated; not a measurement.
{"formula": "Cu3Mg(OH)6Cl2", "space_group": "P-3m1", "property": "sound speeds, the Debye temperature, and rough estimates of the thermal conductivity", "method": {"name": "Christoffel's equation for sound, starting from the crystal as relaxed in AM05", "program": "VASP 6.6.1", "run_in": "AM05", "by_quantity": ["Debye temperature, longitudinal speed of sound, transverse speed of sound: AM05, from the elastic constants"], "in_general": "The elastic constants, from strained cells in the ground state's own method, give the speeds and the Debye temperature. Cahill's model gives the conductivity of a glass, and Slack's formula a rough one for the crystal, with no scattering calculated and the anharmonicity guessed from Poisson's ratio. In our test on 51 measured crystals, with r²SCAN's elastic constants, Slack's was typically off by a factor of 2.6, either way. The ground state's own program gives the stresses. Our own scripts fit the elastic constants to them, and apply the published formulas.", "caveats": ["AM05 has no long-range dispersion forces, so any speed that rests on contacts between neutral layers, chains or molecules is unsure."]}, "notes": ["AM05 has no long-range dispersion forces, so any speed that rests on contacts between neutral layers, chains or molecules is unsure."], "values": {"longitudinal_sound_speed_of_a_polycrystal_in_km/s": 4.84, "shear_sound_speed_of_a_polycrystal_in_km/s": 2.74, "Debye_mean_of_the_sound_speeds_in_km/s": 3.01, "highest_sound_speed_in_any_direction_in_km/s": 5.45, "lowest_sound_speed_in_any_direction_in_km/s": 2.36, "acoustic_impedance_of_a_polycrystal_in_MRayl": 16.1, "Debye_temperature_from_the_elastic_constants_in_K": 405, "least_lattice_thermal_conductivity_at_300_K_by_Cahill's_model_in_W/(m_K)": 1.05, "lattice_thermal_conductivity_at_300_K_by_Slack's_formula_in_W/(m_K)": 2.0}, "structure": {"cell": {"a": 6.236, "c": 5.76}, "sites": [["Cu", "3e", 0.5, 0, 0], ["Mg", "1a", 0, 0, 0], ["O", "6i", 0.1768, 0.8232, 0.1551], ["H", "6i", 0.2048, 0.7952, 0.3191], ["Cl", "2d", "1/3", "2/3", 0.6123]], "relaxed_in": "AM05", "starting_structure": "a measured one from the Crystallography Open Database"}, "notes_on_the_results": {"notes": ["Sound, from the elastic constants by VASP's AM05: in a polycrystal 4.84 km/s lengthwise and 2.74 in shear, from a bulk modulus of 44.6 GPa, a shear modulus of 24.9 GPa and a density of 3.32 g/cm³. Its acoustic impedance is 16.1 MRayl.", "The three waves' speeds in km/s are 5.44, 3.12 and 2.36 along a; 4.29, 2.36 and 2.36 along c. Over all directions they range from 2.36 to 5.45.", "Debye temperature: 405 K, from a mean speed of 3.01 km/s, which is over the single crystal's directions and weights the slowest waves most.", "Cahill's model gives 1.05 W/(m K) at 300 K for the conductivity that its lattice would have as a glass, which is roughly the least that it could have.", "Slack's formula gives 2 W/(m K) at 300 K, for 18 atoms in the primitive cell and a Grüneisen parameter of 1.57, which is only guessed from Poisson's ratio, 0.26. No scattering of phonons was calculated."]}, "run_times": {"this_calculation": ["The learned potential PET-OMat, finite-difference Hessian to precondition DFT's relaxation, 9 runs (36 atoms): 16 to 27 s each on 4 vCPUs (AMD EPYC), summing to 3.4 min.", "VASP, AM05 relaxation in a fixed cell for the elastic constants, 9 runs (36 atoms, 320 k-points, spin-polarised): from 80 min (2 steps) to 6.0 h (5 steps) on 32 vCPUs, summing to 23 h.", "Together these used 734 vCPU-hours."]}}